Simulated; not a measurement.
{"material": "amorphous Ta₆₃Zr₃₇ oxide", "family": "optical oxide films and glasses", "design": {"base": "Ta", "second": "Zr", "second_percent": 37, "third": null, "third_percent": 0, "fourth": null, "fourth_percent": 0}, "nominal_atomic_percent": {"O": 69.83, "Ta": 19.0, "Zr": 11.16}, "method": "One cell of this glass, which learned potentials quenched from the melt and DFT then relaxed. One cell's values scatter about the glass's. Springs kept the hot anions from pairing. So fast a quench leaves more disorder than a real glass has, and the composition may really crystallise or unmix. VASP then calculated the cells in r²SCAN+rVV10 at one k-point, without spin. A cell counts as relaxed if no force is over 0.15 eV/Å. A learned potential proposes how the ions follow a strain or a field, and directions in which it slides are pinned. That can leave one cell's modulus a fifth too high. The moduli are Voigt's averages, an upper bound. Neighbours are counted within 1.32 times the cation's usual distance to its three nearest anions, and their means are over the cations. The mean bond length averages each kind of bond's median. The formation energy is from the elements' crystals and molecules, whose runs had their own cutoff and k-meshes, with no correction. The electrons' responses are plain r²SCAN's. The spectrum is of independent electrons on a finer mesh, with the empty bands raised by HSE06's shift. Tauc's line is fitted where α is 30,000 to 200,000 per cm, and no gap is given where it ends well below the cells' lowest transitions. The index is at 633 nm, from ε∞ in a finite field, with that spectrum's dispersion.", "check_against_measurements": {"summary": "Against measurements on dense films and bulk glasses of oxides and oxynitrides, this method's mean error, and its root-mean-square error in a change, were: density 1% low and 5% (45 cases); Young's modulus 18% low and 21% (29 cases); index 1% high and 3% (34 cases); dielectric constant κ 3% low and 37% (76 cases); Tauc gap 13% low and 23% (31 cases, and 1 with no value). Over amorphous materials of all sorts, they were 1% high and 2% for 50 bond lengths, and 1% high and 13% for 53 coordination numbers. No formation energy or thermal conductivity was compared.", "properties": {"density": {"bar": "met", "least_change_taken_as_resolved": "12%"}, "Young's modulus": {"bar": "missed, with an error in a change of 21% (23% among films), against a bar of 11% and 64% for predicting no change", "least_change_taken_as_resolved": "26%"}, "refractive index": {"bar": "missed, with an error in a change of 4.1% among films, against a bar of 3.5% and 19% for predicting no change", "least_change_taken_as_resolved": "7%"}, "dielectric constant κ": {"bar": "missed, with an error in a change of 37% (45% among films), against a bar of 15% and 90% for predicting no change", "least_change_taken_as_resolved": "57%"}, "Tauc gap": {"bar": "missed, with an error in a change of 23%, against a bar of 9% and 39% for predicting no change", "least_change_taken_as_resolved": "26%"}, "mean bond length": {"bar": "missed, with an error in a change of 2.7% among films, against a bar of 2% and 22% for predicting no change", "least_change_taken_as_resolved": "4%"}, "mean coordination number": {"bar": "missed, with an error in a change of 13% (15% among films), against a bar of 10% and 69% for predicting no change", "least_change_taken_as_resolved": "17%"}}}, "known_limit": "In the comparison with measurements, five of nine films with much La or Zr had a calculated κ of 1.6 to 1.8 times the measured one, though two of LaLuO₃ had a third too little. So a rise in κ that comes from adding either may not be real.", "atoms_in_the_cell": {"O": 72, "Ta": 20, "Zr": 11}, "density_g_per_cm3": 6.93, "youngs_modulus_gpa": 89.443, "mean_coordination": 6.032, "mean_bond_length_angstrom": 2.024, "formation_energy_ev_per_atom": -3.229, "static_dielectric_constant": 23.202, "refractive_index": 2.124, "tauc_gap_ev": 4.815, "bulk_modulus_gpa": 84.329, "shear_modulus_gpa": 33.797, "electronic_dielectric_constant": 4.333, "hse06_gap_between_levels_at_gamma_ev": 4.676, "failures": [], "structure_from_the_learned_potential": {"cubic_cell_side_angstrom": 11.183, "positions_angstrom": {"O": [[7.508, 0.988, 4.59], [4.131, 1.694, 1.145], [4.977, 9.455, 5.113], [9.704, 6.242, 4.913], [7.281, 0.447, 9.988], [6.236, 4.6, 6.404], [1.225, 7.469, 9.618], [8.473, 7.404, 8.667], [4.615, 9.325, 8.183], [10.752, 8.39, 7.361], [2.499, 4.836, 2.723], [2.737, 7.135, 1.1], [2.269, 10.662, 4.694], [7.19, 6.391, 3.528], [8.065, 5.01, 1.044], [2.752, 10.734, 1.81], [8.437, 2.512, 8.7], [6.613, 10.78, 7.346], [0.25, 5.348, 7.425], [10.931, 1.216, 9.583], [9.192, 0.786, 2.428], [6.975, 10.166, 1.341], [5.974, 3.135, 10.569], [4.225, 7.024, 5.888], [4.281, 9.412, 11.161], [3.731, 3.366, 8.236], [11.083, 5.33, 1.794], [3.829, 7.293, 9.704], [7.282, 7.355, 5.916], [9.878, 4.488, 10.607], [0.573, 2.775, 1.315], [9.502, 0.734, 7.341], [5.237, 4.022, 2.081], [7.255, 4.701, 8.788], [5.712, 6.769, 8.12], [3.227, 4.442, 5.917], [6.101, 2.175, 7.039], [5.021, 2.844, 4.335], [8.812, 5.075, 7.01], [1.252, 7.062, 5.745], [1.618, 2.286, 3.802], [7.685, 3.478, 3.381], [10.825, 9.08, 4.836], [10.24, 7.504, 10.846], [2.285, 1.629, 10.616], [0.929, 2.946, 6.674], [4.54, 0.568, 9.83], [3.361, 1.66, 6.143], [1.366, 3.866, 9.429], [7.22, 8.983, 3.901], [8.607, 9.7, 5.749], [5.55, 6.41, 1.062], [4.975, 8.573, 2.576], [9.515, 7.438, 2.426], [10.501, 0.911, 4.904], [6.838, 1.72, 1.573], [9.31, 9.936, 8.643], [7.868, 7.632, 0.376], [2.544, 8.25, 4.043], [2.642, 6.047, 7.862], [10.277, 3.426, 3.764], [5.089, 0.319, 3.436], [9.24, 10.366, 11.001], [0.924, 4.889, 4.59], [9.023, 1.939, 11.058], [1.899, 9.977, 10.491], [6.756, 9.105, 9.938], [8.855, 2.964, 5.812], [2.279, 8.582, 7.275], [3.495, 4.472, 0.08], [0.757, 10.689, 6.618], [4.435, 6.134, 3.475]], "Ta": [[5.874, 10.548, 9.014], [0.886, 7.133, 7.766], [8.775, 8.565, 10.176], [9.713, 6.248, 1.011], [5.291, 1.97, 2.558], [2.616, 8.184, 10.724], [4.606, 3.054, 6.121], [6.902, 4.863, 2.539], [7.558, 3.403, 7.159], [10.07, 10.206, 6.795], [8.1, 0.392, 0.935], [1.992, 4.156, 7.72], [3.884, 5.591, 1.514], [4.065, 7.575, 7.742], [7.44, 6.355, 7.505], [9.122, 1.816, 4.081], [1.426, 9.023, 5.451], [3.103, 0.069, 0.036], [9.18, 0.697, 9.251], [0.846, 3.763, 2.908]], "Zr": [[8.973, 7.956, 4.339], [5.963, 8.468, 0.781], [1.44, 1.254, 5.511], [3.705, 9.957, 3.389], [7.896, 3.669, 10.394], [0.017, 2.92, 10.636], [5.649, 7.59, 4.386], [2.689, 5.996, 4.636], [6.717, 10.477, 5.251], [4.083, 2.838, 10.229], [10.345, 4.594, 5.657]]}}, "structure_relaxed_by_dft": {"cubic_cell_side_angstrom": 11.143, "positions_angstrom": {"O": [[7.462, 1.002, 4.564], [4.147, 1.654, 1.153], [4.936, 9.411, 5.116], [9.687, 6.259, 4.927], [7.265, 0.441, 9.976], [6.168, 4.558, 6.393], [1.239, 7.46, 9.615], [8.471, 7.385, 8.592], [4.606, 9.284, 8.174], [10.737, 8.397, 7.315], [2.492, 4.829, 2.699], [2.732, 7.136, 1.132], [2.269, 10.622, 4.658], [7.218, 6.405, 3.535], [8.022, 4.975, 1.088], [2.716, 10.67, 1.801], [8.391, 2.489, 8.689], [6.599, 10.733, 7.338], [0.244, 5.341, 7.406], [10.912, 1.188, 9.524], [9.194, 0.781, 2.426], [6.99, 10.096, 1.342], [5.934, 3.144, 10.514], [4.211, 6.979, 5.888], [4.296, 9.436, 11.11], [3.73, 3.38, 8.183], [11.042, 5.307, 1.789], [3.85, 7.28, 9.728], [7.205, 7.339, 5.911], [9.849, 4.476, 10.589], [0.55, 2.745, 1.325], [9.445, 0.752, 7.294], [5.142, 3.972, 2.033], [7.251, 4.668, 8.765], [5.687, 6.692, 8.146], [3.19, 4.439, 5.901], [6.081, 2.133, 7.009], [4.952, 2.82, 4.329], [8.758, 5.045, 6.962], [1.269, 7.04, 5.752], [1.6, 2.289, 3.801], [7.508, 3.453, 3.351], [10.803, 9.067, 4.809], [10.206, 7.472, 10.774], [2.247, 1.665, 10.597], [0.867, 2.967, 6.609], [4.506, 0.617, 9.77], [3.33, 1.656, 6.179], [1.371, 3.834, 9.373], [7.166, 8.967, 3.878], [8.558, 9.661, 5.711], [5.577, 6.337, 1.09], [4.957, 8.511, 2.555], [9.502, 7.427, 2.389], [10.432, 0.844, 4.915], [6.84, 1.706, 1.492], [9.272, 9.902, 8.573], [7.849, 7.56, 0.341], [2.564, 8.199, 4.035], [2.633, 6.033, 7.878], [10.2, 3.429, 3.734], [5.11, 0.302, 3.416], [9.248, 10.319, 10.94], [0.914, 4.905, 4.558], [9.033, 1.922, 11.02], [1.884, 9.974, 10.438], [6.75, 9.063, 9.898], [8.823, 2.946, 5.792], [2.287, 8.555, 7.283], [3.448, 4.485, 0.04], [0.792, 10.653, 6.612], [4.509, 6.028, 3.477]], "Ta": [[5.842, 10.523, 8.997], [0.88, 7.129, 7.767], [8.76, 8.548, 10.107], [9.663, 6.208, 0.975], [5.325, 1.979, 2.553], [2.617, 8.191, 10.716], [4.602, 3.068, 6.124], [6.775, 4.907, 2.532], [7.532, 3.374, 7.159], [10.039, 10.202, 6.715], [8.108, 0.381, 0.934], [1.968, 4.153, 7.653], [3.855, 5.56, 1.488], [4.057, 7.521, 7.747], [7.408, 6.329, 7.479], [9.09, 1.804, 4.081], [1.435, 8.999, 5.455], [3.084, 0.096, 0.044], [9.155, 0.677, 9.211], [0.827, 3.763, 2.895]], "Zr": [[8.94, 7.935, 4.281], [5.972, 8.422, 0.773], [1.466, 1.248, 5.502], [3.71, 9.92, 3.365], [7.872, 3.643, 10.4], [0.055, 2.878, 10.594], [5.635, 7.553, 4.384], [2.687, 6.002, 4.604], [6.666, 10.451, 5.233], [4.046, 2.842, 10.162], [10.308, 4.579, 5.642]]}}, "run_times": ["melt and quench on the learned potential PET-MAD-S 1.6 (with VASP's single points, to correct its pressure), 6 runs (96 to 103 atoms): 4,126 to 9,332 s each on 4 vCPUs (AMD EPYC, Intel Xeon).", "r²SCAN+rVV10 relaxation in VASP, 6 runs (96 to 103 atoms): 479 to 1,130 s each on 16 vCPUs (AMD EPYC).", "r²SCAN response to a field in VASP, 4 runs (96 to 103 atoms): 1,550 to 2,889 s each on 16 vCPUs (AMD EPYC, Intel Xeon).", "r²SCAN+rVV10 force constants in VASP, 4 runs (96 to 103 atoms): 409 to 941 s each on 16 vCPUs (AMD EPYC, Intel Xeon).", "r²SCAN+rVV10 elastic constants in VASP, 6 runs (96 to 103 atoms): 674 to 1,618 s each on 16 vCPUs (AMD EPYC, Intel Xeon).", "HSE06 levels in VASP, 4 runs (96 to 103 atoms): 156 to 503 s each on 16 vCPUs (AMD EPYC, Intel Xeon).", "r²SCAN optical spectrum in VASP, 4 runs (96 to 103 atoms): 439 to 1,240 s each on 16 vCPUs (AMD EPYC, Intel Xeon)."]}